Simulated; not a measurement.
{"title": "Diffusion of Y through Al, by vacancies", "series": ["Guests in Al, on the host's site", "Y in elemental metals, on the host's site"], "method": "Plane-wave PAW DFT in our DFT code, in a neutral periodic cell of the ideal crystal, of fixed size, at 0 K, with no zero-point energy or spin–orbit coupling. The learned potential PET-MAD-S 1.6 proposed starting structures, and gives none of the values. r²SCAN relaxed them with quicker settings: a 2×2×2 k-mesh, a smearing of 0.2 eV, coarser grids, larger cores for a host's late metals, and plane waves that fade out around 390 eV. r²SCAN's energies are single points at those structures, on a 9×9×9 mesh (interpolated from a coarser one) with that cutoff at 390 eV and a search for lower electronic and magnetic states, and are extrapolated from a smearing of 0.1 eV to none. PBEsol, RPBE and optB86b-vdW gave single points on the coarse mesh, with spin only where r²SCAN has moments and with those structures stretched to each one's own lattice, and take r²SCAN's correction for the mesh.", "search": "The potential found 3 forms and tried 18 paths between them. r²SCAN then made 4 relaxations, screened the saddles that could matter by single points, and made 3 climbing-image elastic bands, from bent starts. No saddle's vibrations were calculated. The search allows one vacancy, within 5.1 Å of the guest, and at most one host atom on a wrong site, so it leaves out clusters of vacancies. This is diffusion through the perfect lattice, while in a real film grain boundaries are often much faster.", "definitions": "The migration barrier is the highest saddle of the lowest path found on which the guest can travel without end, over the defect's lowest form. The pair has to travel as a whole, so the vacancy must also get round the guest, or leave it and come back. A binding energy is positive where the two attract. The activation energies are the highest saddle over the lone guest on its site, with and without the cost of making the vacancy, and hold at low temperature while few guests are paired. But where a vacancy costs less than the binding energy, most guests on these sites are paired in equilibrium, so the one with equilibrium vacancies counts from the pair, and equals the migration barrier. Clusters aren't allowed for. A guest that prefers another sort of site has to pay that difference too. A removed host atom joins the host. A relaxation volume is by how much the defect would swell a free crystal, and directions are on the conventional cell's three axes.", "known_errors": "Against measurements, the main method's activation energies were 7% off on average (0.23 eV, and at worst 32% too low, for Pt in Pt) for self-diffusion in 9 metals, and 6% off on average (0.22 eV, and at worst 17% too high, for Al in Zr) for 14 solutes in Ni, W, Ti and Zr. Differences between guests in one host were off by 0.28 eV, which is 74% of their mean size, and 10 of the 11 over 0.3 eV had the right sign. That misses our mark for the differences. The barrier wasn't checked apart from the other terms. In tests, a final mesh 1.6 times as dense moved 9 barriers by 0.01 eV on average (0.4% of their size, and 0.03 eV at most), and 21 vacancies' formation energies by 0.03 eV on average (1.4% of their size, and 0.13 eV at most). Cells of twice the size moved 14 barriers by 0.09 eV on average (3.0% of their size, and 0.39 eV at most), and 12 vacancies' formation energies by 0.07 eV on average (2.3% of their size, and 0.29 eV at most). VASP in our DFT code's place moved 7 barriers by 0.01 eV on average (0.3% of their size, and 0.02 eV at most), and 4 vacancies' formation energies by 0.01 eV on average (0.3% of their size, and 0.02 eV at most). The search can miss a lower path or form. Of 53 routes that a test searched again, twice as hard and with other potentials, 4 ended with a saddle or a resting form over 0.1 eV lower, and 2 with one that much higher, by up to 23% of the barrier. Binding energies are less sure in proportion. The denser mesh moved 7 of them by 0.03 eV on average (9% of their size, and 0.06 eV at most), and the larger cells moved 10 by 0.04 eV (10%, and 0.14 eV at most).", "host": {"name": "Al", "structure": "face-centred cubic", "space_group": "Fm-3m (225)", "r²SCAN lattice constants, Å": [3.995, 3.995, 3.995], "r²SCAN bulk modulus, GPa": 91, "supercell": "108 sites, at least 11.98 Å from their images"}, "values": {"migration barrier, eV": {"r²SCAN": 0.64, "PBEsol": 0.48, "RPBE": 0.48, "optB86b-vdW": 0.41}, "vacancy's formation energy, eV": {"r²SCAN": 0.73, "PBEsol": 0.69, "RPBE": 0.55, "optB86b-vdW": 0.52}, "activation energy with equilibrium vacancies, eV": {"r²SCAN": 1.15, "PBEsol": 1.05, "RPBE": 0.88, "optB86b-vdW": 0.83}, "binding energy of the lowest pair, eV": {"r²SCAN": 0.22, "PBEsol": 0.12, "RPBE": 0.14, "optB86b-vdW": 0.11}, "activation energy at a fixed concentration of vacancies, eV": {"r²SCAN": 0.42, "PBEsol": 0.36, "RPBE": 0.33, "optB86b-vdW": 0.31}, "r²SCAN binding energy of a pair 4.89 Å apart, partly with the quicker settings, eV": 0.03, "the path's highest hop that moves the guest": {"in which": "the guest moves 2.11 Å", "its top over the lowest pair, eV": {"r²SCAN": 0.44, "PBEsol": 0.39, "RPBE": 0.35, "optB86b-vdW": 0.35}}, "directions": "That barrier is for travel in all three dimensions.", "agreement": "r²SCAN, PBEsol, RPBE and optB86b-vdW put the migration barrier from 0.41 to 0.64 eV, a spread of 36% of r²SCAN's value."}, "rates": {"about": "Each is log₁₀ of a rate in s⁻¹, as ν exp(−E/kT) with that functional's energy. ν is 4.2 THz, the frequency in a sine-shaped well of the limiting hop's r²SCAN height, length and mass. That leaves out the entropy and the number of equivalent hops, which can add two or more decades, and an error of 0.1 eV is 0.75 decades at 400 °C.", "one pair's passages over the highest saddle": {"100 °C": {"r²SCAN": 4.0, "PBEsol": 6.1, "RPBE": 6.2, "optB86b-vdW": 7.1}, "400 °C": {"r²SCAN": 7.9, "PBEsol": 9.0, "RPBE": 9.0, "optB86b-vdW": 9.5}, "800 °C": {"r²SCAN": 9.6, "PBEsol": 10.4, "RPBE": 10.4, "optB86b-vdW": 10.7}}, "one guest atom's, with equilibrium vacancies": {"100 °C": {"r²SCAN": -2.9, "PBEsol": -1.6, "RPBE": 0.7, "optB86b-vdW": 1.5}, "400 °C": {"r²SCAN": 4.0, "PBEsol": 4.7, "RPBE": 6.0, "optB86b-vdW": 6.4}, "800 °C": {"r²SCAN": 7.2, "PBEsol": 7.7, "RPBE": 8.5, "optB86b-vdW": 8.7}}}, "the lowest form, in r²SCAN": {"form": "The guest is on a site of Al, 0.36 Å from its centre. Empty site: Al (2.5 Å from the guest).", "guest's nearest atoms' distances, Å": {"Al": [2.9, 2.9, 2.9, 2.9, 2.97, 2.97, 3.04, 3.04, 3.04, 3.04, 3.13, 3.58, 3.58]}, "guest's moment, μB": 0.0, "relaxation volume, Å³": 12.5, "atoms around the guest (x y z from it, Å)": "Al -0.29 2.20 1.86; Al 1.86 2.20 -0.29; Al -0.29 -2.20 1.86; Al 1.86 -2.20 -0.29; Al -2.36 0.00 1.79; Al 1.79 0.00 -2.36; Al -2.27 2.00 -0.22; Al -0.22 2.00 -2.27; Al -2.27 -2.01 -0.22; Al -0.22 -2.01 -2.27; Al -2.22 0.00 -2.22"}, "the highest saddle, in r²SCAN": {"on a hop in which": "an atom of Al moves 2.63 Å", "that atom's nearest atoms' distances, Å": {"Al": [2.57, 2.57, 2.66, 2.67, 2.91, 2.95, 3.31], "Y": [3.06]}, "guest's nearest atoms' distances, Å": {"Al": [2.91, 2.91, 2.94, 2.94, 2.94, 2.95, 2.99, 2.99, 3.0, 3.0, 3.05, 3.06, 3.65]}, "guest's moment, μB": 0.0, "relaxation volume, Å³": 16.7, "atoms around the guest (x y z from it, Å)": "Al 1.92 2.18 -0.17; Al 1.92 -2.18 -0.17; Al -0.20 2.19 1.95; Al -0.20 -2.19 1.95; Al 1.88 0.00 -2.26; Al -2.20 0.00 1.97; Al -0.16 2.03 -2.19; Al -0.16 -2.03 -2.19; Al -2.21 2.02 -0.12; Al -2.21 -2.03 -0.12; Al -2.18 0.00 -2.14; Al 0.98 0.00 2.90"}, "path": {"about": "Energies here are r²SCAN's with the quicker settings, over form A, which is the lowest with the final ones. These hops can be repeated without end, and each round advances the guest by 1.41 Å along [1 1 0] on average.", "forms": {"A": {"energy, eV": 0.0, "form": "The guest is on a site of Al, 0.36 Å from its centre. Empty site: Al (2.5 Å from the guest)."}, "B": {"energy, eV": 0.16, "form": "The guest is on a site of Al, 0.01 Å from its centre. Empty site: Al (4.0 Å from the guest)."}}, "hops": [{"from": "A", "to": "B", "in which": "an atom of Al moves 2.63 Å", "top, eV": 0.68}, {"from": "B", "to": "A", "in which": "an atom of Al moves 2.63 Å", "top, eV": 0.68}, {"from": "A", "to": "A", "in which": "the guest moves 2.11 Å", "top, eV": 0.5}]}, "run_times": ["r²SCAN relaxation of the perfect supercell, in our DFT code (108 atoms): 19 s on 16 vCPUs (AMD EPYC).", "r²SCAN single points at the full cutoff, on the fine mesh with a search for lower electronic states, and on the coarse mesh, in our DFT code, 7 runs (107 to 108 atoms): 16 to 26 s each on one H100.", "single points in PBEsol, RPBE, optB86b-vdW, in our DFT code, 4 runs (107 to 108 atoms): 7 to 26 s each on one H100.", "relaxations of a reference crystal or molecule in each functional, in our DFT code, 4 runs (1 to 2 atoms): 5 to 22 s each on 8 vCPUs (AMD EPYC, Intel Xeon).", "a search for forms and paths with the learned potential PET-MAD-S 1.6, which only proposes structures (107 atoms): 428 s on 8 vCPUs (AMD EPYC).", "a stretch of the search for the lowest path, which is many r²SCAN relaxations and elastic bands, in our DFT code (107 atoms): 38 s on one H100.", "a search for single sites' forms with the learned potential PET-MAD-S 1.6, which only proposes structures, 2 runs (107 to 108 atoms): 75 to 176 s each on 4 vCPUs (AMD EPYC).", "r²SCAN relaxations of one site, in our DFT code, 2 runs (107 to 108 atoms): 16 to 21 s each on 8 vCPUs (AMD EPYC, AMD EPYC 9755)."]}